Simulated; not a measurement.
{"formula": "KCd(CO3)F", "space_group": "P-6c2", "property": "orbital make-up of the electronic states", "method": {"name": "r²SCAN, with Löwdin's projections of the states", "program": "our DFT code", "known_error": "In our tests on 61 crystals, our DFT code and VASP agreed within 0.05 eV on a centre and 1 point on a share nine times in ten, but another choice of orbitals often changes a share by 10 to 60% of itself, and typically moves a centre by 0.1 eV, or by 0.3 for an early metal's d and 0.7 for a metal's p."}, "notes": ["Our DFT code projects the states on free atoms' orbitals, made orthogonal by Löwdin's method, and our own script averages over energy, so counts and shares are approximate.", "A shell's centre is the mean energy of the middle 80% of its filled states, over all its element's atoms, and its marks are the means around their 10% and 90% points. Its count includes its share of the bonds, so a formally empty shell has one too.", "What a shell has below the lowest energy that is counted, as in the 2s bands of N, O and F, is left out, so its count can be short.", "In our tests against measurement (in arXiv:1505.05245 and arXiv:2007.11150), r²SCAN put the d states of Zn and Cd 1.6 to 3.2 eV too high.", "Energies are from the valence-band top, and states are counted down to −12 eV, or −17 for K 3p and Cd 4d. A shell may have gaps between its marks, so its centre is a mean and needn't be a level. Weight in a distant band can pull a mark far out, and the centre too.", "The shares of the highest filled and the lowest empty state are means over any states that are degenerate with them. Those within 0.3 eV can differ, since a flatter band nearby can outweigh that state.", "The remaining notes are on the crystal's structure and ground state.", "The gap in r²SCAN is typically 20 to 30% too narrow, by our tests."], "caution": "Some of these results are doubtful; see the notes after them.", "structure": {"cell": {"a": 5.124, "c": 8.9}, "sites": [["K", "2a", 0, 0, 0], ["Cd", "2d", "1/3", "2/3", 0.25], ["C", "2f", "2/3", "1/3", 0.25], ["O", "6k", 0.3858, 0.1308, 0.25], ["F", "2c", "1/3", "2/3", 0]], "relaxed_in": "r²SCAN", "starting_structure": "a measured one from the Crystallography Open Database"}, "values": {"filled_shells": {"K 3p": {"electrons_per_atom": 6.0, "centre_eV": -11.38, "lower_mark_eV": -11.4, "upper_mark_eV": -11.3}, "Cd 4d": {"electrons_per_atom": 10.0, "centre_eV": -6.1, "lower_mark_eV": -7.0, "upper_mark_eV": -4.3}, "C 2p": {"electrons_per_atom": 1.4, "centre_eV": -5.62, "lower_mark_eV": -6.8, "upper_mark_eV": -5.1}, "O 2p": {"electrons_per_atom": 4.9, "centre_eV": -2.97, "lower_mark_eV": -7.2, "upper_mark_eV": -0.5}, "F 2p": {"electrons_per_atom": 5.8, "centre_eV": -2.68, "lower_mark_eV": -4.7, "upper_mark_eV": -1.7}}, "shares_within_0.3_eV_of_the_valence_band_top_percent": {"O 2p": 91, "Cd 4d": 5, "F 2p": 3, "the rest": 2}, "shares_within_0.3_eV_of_the_conduction_band_bottom_percent": {"O 2p": 7, "F 2p": 1, "the rest": 92}, "shares_of_the_highest_filled_state_percent": {"O 2p": 85, "F 2p": 8, "Cd 4d": 6, "the rest": 1}, "shares_of_the_lowest_empty_state_percent": {"O 2p": 7, "the rest": 93}}, "ground_state": {"method": "r²SCAN", "program": "our DFT code", "energy_above_hull_meV_per_atom": 0, "magnetic_order": "none"}, "notes_on_the_results": {"notes": ["The highest energy at which K 3p holds most of the states is −11.27 eV, and the next band begins 2.90 eV above that.", "The rest of the states lies in shells that aren't named, such as most elements' outer s, or in no orbital, as between the atoms. At the conduction-band bottom it is so large that the named shells are a poor description. Most metals' empty p shells aren't projected on, so their neighbours' counts and shares take in part of that weight.", "The remaining notes are on the crystal's structure and ground state.", "Learned potentials relaxed some other structures of this formula and put them higher, and DFT didn't calculate them, so one may still be lower."]}, "run_times": {"this_property": ["Our DFT code, r²SCAN single point with density of states (14 atoms, 108 k-points, 1,183-point k-mesh for the density of states): 15 s on 16 vCPUs (AMD EPYC)."]}}